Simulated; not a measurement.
{"material": "amorphous As₂₀S₄₀Se₄₀", "nominal_atomic_percent": {"As": 20.0, "S": 40.0, "Se": 40.0}, "how_its_cells_were_made": "A learned potential (a NEP) cooled 6 melts of about 100 atoms (starting temperature 1200 K) at 0.7 K/ps, under 0.3 GPa, and another, PET-MAD, annealed them. VASP, in r²SCAN+rVV10 without spin, then relaxed each glass's atoms and volume at 0 K. The melts were cooled under a load, which was chosen to bring six trial glasses near their measured densities. So fast a quench leaves more disorder than a real glass has, and the composition may really crystallise or unmix.", "cell": "Number 4 of 6. One cell's values scatter about the glass's.", "atoms_in_the_cell": {"As": 20, "S": 40, "Se": 40}, "structure": {"method": "A learned potential's quench, last relaxed in r²SCAN+rVV10 by our DFT code.", "cubic_cell_side_angstrom": 14.097, "positions_angstrom": {"As": [[12.53, 3.6, 11.01], [12.11, 7.2, 5.04], [10.77, 11.15, 2.32], [5.25, 2.0, 11.23], [10.77, 1.58, 4.64], [7.35, 6.24, 6.68], [10.98, 12.69, 5.83], [4.46, 10.13, 5.56], [6.26, 11.51, 0.89], [1.59, 6.33, 0.59], [8.18, 6.8, 11.82], [0.89, 12.64, 3.15], [1.16, 1.54, 9.32], [0.54, 3.25, 0.54], [13.87, 8.58, 9.73], [10.69, 7.34, 9.97], [11.35, 0.28, 11.2], [10.99, 10.8, 12.13], [6.3, 12.71, 11.91], [2.17, 12.08, 7.47]], "S": [[7.82, 11.87, 13.44], [4.3, 13.34, 9.44], [10.99, 6.05, 3.45], [7.19, 0.83, 0.98], [3.75, 9.64, 1.91], [2.47, 4.28, 1.09], [2.02, 8.76, 9.27], [5.99, 5.46, 4.99], [1.19, 5.51, 10.36], [3.76, 10.18, 11.64], [10.28, 3.84, 10.57], [10.62, 7.6, 6.81], [1.84, 6.02, 7.11], [5.23, 5.83, 13.66], [4.62, 13.04, 13.15], [2.41, 4.89, 8.64], [0.46, 6.7, 2.52], [4.77, 9.75, 7.84], [10.2, 5.2, 9.08], [12.49, 5.3, 6.23], [13.65, 6.29, 9.5], [5.54, 6.35, 8.08], [13.81, 8.44, 11.96], [1.7, 1.98, 11.53], [7.37, 4.5, 3.81], [7.27, 8.33, 13.19], [4.7, 1.16, 9.13], [12.18, 1.94, 12.5], [9.66, 13.72, 4.29], [7.46, 9.95, 2.2], [12.25, 0.47, 5.98], [2.04, 9.96, 0.82], [3.3, 3.24, 11.36], [3.08, 8.38, 10.98], [2.79, 0.03, 6.78], [6.47, 7.12, 0.57], [12.64, 1.06, 2.13], [9.34, 9.15, 6.57], [8.7, 13.35, 8.08], [8.85, 10.72, 3.47]], "Se": [[2.97, 2.89, 5.05], [0.58, 13.38, 10.07], [5.71, 4.15, 8.2], [3.25, 1.03, 1.8], [8.35, 4.0, 13.44], [2.19, 6.99, 3.95], [0.46, 10.36, 2.31], [11.51, 12.96, 13.12], [6.08, 3.8, 14.1], [0.48, 4.82, 5.75], [8.83, 11.54, 9.29], [5.7, 12.14, 5.76], [6.69, 13.39, 2.42], [8.35, 1.15, 9.38], [3.2, 12.87, 2.48], [6.51, 3.9, 10.43], [11.16, 8.98, 1.27], [9.43, 1.11, 1.03], [13.04, 2.47, 8.94], [9.28, 2.57, 6.32], [8.93, 0.45, 11.49], [1.48, 1.16, 5.3], [8.44, 8.27, 9.91], [7.55, 8.32, 5.49], [12.09, 11.02, 4.35], [13.95, 12.39, 8.06], [13.64, 5.31, 13.82], [3.89, 7.47, 2.45], [4.52, 2.04, 3.43], [9.72, 7.5, 2.39], [13.7, 2.93, 2.76], [14.07, 13.77, 1.22], [11.16, 11.24, 9.76], [5.8, 10.35, 10.74], [5.88, 11.59, 8.26], [13.37, 10.58, 12.41], [9.47, 3.43, 1.34], [2.06, 10.67, 5.53], [10.56, 6.93, 12.31], [7.57, 2.48, 4.7]]}}, "density": {"method": "The volume that VASP's r²SCAN+rVV10 gave after the learned potential's quench.", "known_error": "It was about 4% under the measured density in 32 chalcogenide glasses and films.", "g_per_cm3": 3.52}, "thermal_conductivity": {"method": "Calculated by the harmonic theory of Allen and Feldman, in r²SCAN+rVV10 without spin, by our plane-wave PAW DFT code. That relaxed the cell's atoms again at its volume, to 0.003 eV/Å, and found its force constants by perturbation theory, at 300 eV and Γ. They were interpolated to 4×4×4 wavevectors, with the long-ranged forces of the Born charges. A mode's diffusivity sums its couplings to the others by the heat flux, and we gave that sum's delta function a Gaussian's standard deviation of 0.46 meV, which is four spacings of the lower half of the modes. The modes have Bose–Einstein statistics, and the structure is frozen at every temperature. Anharmonicity, the long free paths of sound waves, any electrons' heat and a film's interfaces are left out.", "known_error": "It usually reads low, and it failed its check on changes. For about 35 chalcogenide glasses and films at room temperature, it gave a median of about 0.75 of the measured value, and 0.6 to 1.15 for eight in ten. Most bulk selenides read about 0.7, as did Ge₂Sb₂Te₅, the best-measured film, while one laboratory's films and two Te-rich glasses mostly read high. It followed the changes among bulk Ge–Ga–Se glasses, but among like tellurides it did worse than assuming none. Other temperatures are unchecked, and many such glasses soften or crystallise below 600 K.", "at_300_k_w_per_m_k": 0.131, "along_x_y_and_z_at_300_k_w_per_m_k": [0.144, 0.145, 0.105], "by_temperature_w_per_m_k": {"100 K": 0.121, "150 K": 0.127, "200 K": 0.129, "250 K": 0.131, "300 K": 0.131, "400 K": 0.132, "500 K": 0.132, "600 K": 0.133}}, "dielectric_response": {"method": "Perturbation theory in r²SCAN+rVV10 by our DFT code, on one shifted k-point, with the ions' part from the harmonic modes at Γ. One soft mode can dominate that part in a cell.", "known_error": "These weren't checked against measurements, and defect levels in a quenched cell's gap can inflate them. In 99 chalcogenide cells the electronic constant was a median 6% above that of a method in VASP, and the static one 9%.", "electronic_dielectric_constant": 6.88, "static_dielectric_constant": 8.9, "mean_born_charges_e": {"As": 1.7, "S": -0.54, "Se": -0.31}}, "run_times": ["r²SCAN+rVV10 relaxation, perturbation theory with a field and Allen–Feldman sums in our DFT code (100 atoms): 934 s on 16 vCPUs (AMD EPYC)."]}